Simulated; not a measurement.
{"formula": "HgCdS2", "space_group": "R3m", "property": "phonon spectrum", "method": {"name": "harmonic phonons by finite displacements in r²SCAN+rVV10", "program": "The DFT code for the forces and phonopy 4.13 for the interpolation, with our own scripts for the force constants and sums", "known_error": "In our tests of r²SCAN on insulators without moments, the highest optical frequency at Γ, without any longitudinal shift, was typically 1.3% from the measured one (91 crystals) and the entropy at 298 K 1.2% (62), with nine in ten within about 6 and 4%, but one soft polar mode was 30% too low."}, "notes": ["The force constants are from frozen waves at 4 distinct wavevectors, on a superlattice that is at least 8 Å across.", "The LO–TO splitting is from Born charges and ε∞ found by perturbation theory with r²SCAN.", "The optical frequencies at Γ are without the shift of the longitudinal modes.", "The sums over the modes are given whether or not the crystal survives to each temperature, and leave out anharmonicity and thermal expansion.", "An instability between the calculated wavevectors could be missed, as could a weak one to a uniform strain.", "The Debye temperature is that of a Debye spectrum with the same mean frequency, and can lie far from the usual one, which rests on the sound waves.", "The dispersion's lines are in the reciprocal axes of the conventional cell, and run from Γ up to the wave that doubles the primitive cell. A point with * is interpolated, which is least sure for the lowest branches, and can make a real mode imaginary. At ζ = 0 the longitudinal modes have their shift for that direction. On a superlattice under 10 Å across, a low mode with * can be off by half or more, as one was in our test of HfVGe. Here the interpolation may well make the lowest modes too soft.", "Wavevectors q are in the reciprocal axes of the conventional cell.", "The values leave out spin–orbit coupling."], "caution": "Some of these results are doubtful; see the notes after them.", "structure": {"cell": {"a": 4.156, "c": 20.303}, "sites": [["Hg", "3a", 0, 0, 0], ["Cd", "3a", 0, 0, 0.4991], ["S", "3a", 0, 0, 0.1258], ["S", "3a", 0, 0, 0.624]], "relaxed_in": "r²SCAN+rVV10", "starting_structure": "a calculated one from the Alexandria database"}, "values": {"has_imaginary_modes": false, "highest_frequency_cm-1": 298, "optical_frequencies_at_gamma_cm-1": [26, 26, 109, 191, 191, 205, 249, 249, 296], "highest_longitudinal_frequency_at_gamma_cm-1": 297, "frequencies_at_zone_boundary_cm-1": {"q = (0, 1/2, 1)": [17, 21, 36, 42, 106, 134, 233, 234, 269, 273, 283, 298], "q = (0, 0, 3/2)": [19, 19, 30, 30, 70, 98, 199, 199, 246, 246, 274, 291], "q = (1/2, 0, 1/2)": [20, 36, 47, 55, 100, 128, 242, 259, 267, 269, 284, 295]}, "dispersion_cm-1": {"(ζ, 0, 0)": {"ζ = 0": [0, 0, 0, 26, 28, 109, 191, 205, 230, 249, 275, 296], "ζ = 3/8*": [16, 31, 43, 54, 98, 123, 232, 240, 267, 274, 282, 293], "ζ = 3/4*": [10, 18, 40, 57, 90, 104, 221, 233, 256, 259, 276, 290], "ζ = 9/8*": [12, 31, 34, 41, 65, 101, 203, 210, 248, 251, 274, 291], "ζ = 3/2": [17, 21, 36, 42, 106, 134, 233, 234, 269, 273, 283, 298]}, "(ζ, ζ, 0)": {"ζ = 0": [0, 0, 0, 26, 28, 109, 191, 205, 230, 249, 275, 296], "ζ = 1/6*": [20, 31, 52, 54, 86, 112, 221, 233, 260, 266, 282, 290], "ζ = 1/4*": [23, 35, 55, 73, 96, 121, 240, 254, 270, 275, 280, 291], "ζ = 1/3*": [20, 32, 56, 84, 99, 122, 250, 263, 266, 269, 283, 291], "ζ = 1/2": [17, 21, 36, 42, 106, 134, 233, 234, 269, 273, 283, 298]}, "(0, 0, ζ)": {"ζ = 0": [0, 0, 0, 26, 26, 110, 191, 191, 249, 249, 269, 297], "ζ = 3/8*": [8, 8, 25, 27, 27, 109, 192, 192, 249, 249, 269, 296], "ζ = 3/4*": [14, 14, 28, 28, 47, 106, 195, 195, 248, 248, 270, 295], "ζ = 9/8*": [18, 18, 29, 29, 63, 101, 198, 198, 246, 246, 272, 292], "ζ = 3/2": [19, 19, 30, 30, 70, 98, 199, 199, 246, 246, 274, 291]}}, "density_of_states": {"bin_width_cm-1": 20, "percent_of_modes": [6, 13, 12, 3, 6, 6, 4, 0, 0, 0, 3, 7, 11, 15, 14]}, "mean_frequency_cm-1": 160, "mean_frequency_by_element_cm-1": {"Hg": 56, "Cd": 98, "S": 243}, "debye_temperature_of_the_mean_frequency_K": 307, "widest_gap_cm-1": 57, "branch_groups": [{"branches": 6, "range_cm-1": [0, 134], "kinetic_energy_percent": {"Hg": 47, "Cd": 44}}, {"branches": 6, "range_cm-1": [191, 298], "kinetic_energy_percent": {"S": 91}}], "zero_point_energy_meV_per_atom": 29.8, "vibrational_free_energy_meV_per_atom": {"50 K": 27, "100 K": 19, "200 K": -8, "298 K": -46, "600 K": -204, "1000 K": -474}, "vibrational_entropy_J_per_K_mol_atoms": {"50 K": 10.5, "100 K": 19.3, "200 K": 32.4, "298 K": 41.4, "600 K": 58.2, "1000 K": 70.8}, "isochoric_heat_capacity_J_per_K_mol_atoms": {"50 K": 10.0, "100 K": 15.9, "200 K": 21.6, "298 K": 23.3, "600 K": 24.5, "1000 K": 24.8}, "isochoric_specific_heat_at_298_K_J_per_g_K": 0.247, "mean_on_site_force_constant_N_per_m": {"Hg": 70, "Cd": 97, "S": 120}, "rms_displacement_along_one_axis_at_298_K_Å": null, "rms_displacement_along_one_axis_at_0_K_Å": null, "rms_displacement_by_axis_at_298_K_Å": null}, "ground_state": {"method": "r²SCAN+rVV10", "program": "dft", "energy_above_hull_meV_per_atom": 25, "magnetic_order": "none"}, "notes_on_the_results": {"notes": ["No mode is imaginary at the wavevectors that were calculated. Between them the interpolation dips to 10i cm⁻¹ in a few modes, which is probably its own error. Calculated directly at q = (1/6, 0, 2/3), where it gave 9i, the lowest mode is 21 cm⁻¹.", "The zone's boundary is listed only where a wave doubles the cell. The softest mode there has 93% of its kinetic energy on Hg, and moves the atoms mostly perpendicular to c. Hg moves furthest.", "The displacements are unsettled and may be far off, and the sums at 50 to 200 K are less sure than the rest, since they rest on the longest waves, which the interpolation makes too soft.", "The remaining notes are on the crystal's structure and ground state.", "In r²SCAN+rVV10, a gap as narrow as this crystal's is often half the real one, or less."]}, "run_times": {"this_property": ["r²SCAN+rVV10 single point, 10 runs (4 atoms): from 13 s to 25 s (both of those: 512 k-points) on 4 vCPUs (AMD EPYC), summing to 3.4 min.", "r²SCAN+rVV10 single point, 28 runs: from 10 s (8 atoms, 256 k-points) to 46 s (24 atoms, 100 k-points) on 16 vCPUs, summing to 11 min.", "r²SCAN DFPT permittivity and Born charges with their ground state (4 atoms, 392 k-points, further k-points of its own for the field's response): 17 s on 16 vCPUs (Intel Xeon).", "phonopy, phonon spectrum and thermal properties from given force constants (4 atoms): 3 s on 4 vCPUs (AMD EPYC).", "phonopy, phonon density of states from given force constants (4 atoms): 1 s on 4 vCPUs (AMD EPYC).", "phonopy, phonon dispersion from given force constants (4 atoms): 1 s on 4 vCPUs (AMD EPYC).", "Together these used 3.2 vCPU-hours."]}}